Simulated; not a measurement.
{"formula": "RbNbOCl4", "space_group": "C2", "property": "refractive index and optical absorption", "method": {"name": "r²SCAN+rVV10 by independent particles, moved to HSE06's gap, without excitons, local fields, phonons or spin–orbit coupling", "program": "dft", "known_error": "In our tests on 54 crystals with direct gaps over 1.2 eV, it missed the refractive index measured below the gap by 3% on average, while Abbe numbers were about a quarter too high, and absorption near the edge was often only half the measured."}, "notes": ["The onsets share the error of HSE06's gap. In our tests on 25 oxides of early transition metals to which it gave 2 to 4 eV, HSE06 missed the measured gap, mostly an edge of absorption, by 0.4 eV on average, and was usually too wide.", "Coordinates of k are in the reciprocal axes of the conventional cell.", "The remaining notes are on the crystal's structure and ground state.", "The gap of a halide in r²SCAN+rVV10 is typically 25 to 35% too narrow, by our tests."], "caution": "The crystal's structure or ground state is in some doubt; see the notes after the results.", "values": {"refractive_index_at_long_wavelengths": 1.93, "electronic_permittivity": 3.73, "refractive_index_at_589_nm": 2.0, "refractive_index_at_589_nm_by_polarisation": {"along b": 1.91, "at 34° from c": 2.03, "at 15° from a": 2.06}, "birefringence_at_long_wavelengths": 0.105, "birefringence_at_589_nm": 0.143, "abbe_number": 17, "onset_of_direct_absorption_at_1_per_μm_eV": 3.81, "onset_above_band_gap_eV": 0.08, "onset_of_direct_absorption_at_10_per_μm_eV": 3.91, "direct_absorption_at_589_nm_per_μm": 0, "efficiency_of_an_ideal_solar_cell_0.5_μm_thick_by_direct_absorption_percent": 0.3}, "structure": {"cell": {"a": 12.056, "b": 4.034, "c": 7.468, "beta": 109.17}, "sites": [["Rb", "2a", 0, 0, 0], ["Nb", "2b", 0, 0.5659, 0.5], ["O", "2b", 0, 1.0005, 0.5], ["Cl", "4c", 0.1424, 0.493, 0.3449], ["Cl", "4c", 0.1508, 0.4944, 0.802]], "relaxed_in": "r²SCAN+rVV10", "starting_structure": "a calculated one, made by putting other elements into a structure from the Materials Project or the Crystallography Open Database and relaxing it with the learned potential PET-OMat"}, "ground_state": {"method": "r²SCAN+rVV10", "program": "dft", "energy_above_hull_meV_per_atom": 2, "magnetic_order": "none"}, "notes_on_the_results": {"notes": ["Every transition is moved up by 0.87 eV, which makes the least direct gap 3.77 eV, as in HSE06. The band gap in HSE06 is 3.73 eV, and without phonons nothing is absorbed between the two.", "The transition across r²SCAN+rVV10's least direct gap, at the zone-boundary point k = (1, 0, 0), is forbidden or nearly so: its Kane energy 2|p|²/m is under 0.01 eV. The first transition at that point whose mean Kane energy is 1 eV or more lies 0.72 eV higher.", "Some polarisation reaches 1 per μm at 3.78 eV, and at 4.06 eV all of them do, a spread of 0.27 eV. The first polarisation lies at 11° from a and the last along b, 90° apart.", "Up to 11 eV, the mean ε₂, smoothed by 0.1 eV, has 6 peaks, of which the lowest in energy and the most prominent are 2.8 at 4.1 eV, 3.6 at 4.9 eV, 3.0 at 6.9 eV and 3.3 at 8.2 eV.", "The remaining notes are on the crystal's structure and ground state.", "The crystal's strongest bonds, judged by their lengths, formed layers before its relaxation, and now form a three-dimensional network."]}, "run_times": {"this_property": ["HSE06 single point with band energies (7 atoms, 60 k-points, bands at 8 k-points): 9 s on 16 vCPUs (AMD EPYC).", "r²SCAN+rVV10 single point with independent-particle optics (7 atoms, 108 k-points, 65 bands, k·p interpolation between the k-points): 38 s on 4 vCPUs (Intel Xeon).", "r²SCAN+rVV10 single point with independent-particle optics (7 atoms, 108 k-points, 1 k-point for the optics, 20 empty bands): 20 s on 4 vCPUs (AMD EPYC).", "Together these used 6.3 vCPU-minutes."]}}